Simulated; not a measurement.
{"formula": "Hf3Nb2Ga3", "space_group": "P6_3/mcm", "property": "surface energy and work function", "of": {"face": "(0 0 0 1)", "terminations": ["Hf3Ga3, with 2 Nb at 1.36 Å beneath it as cut", "2 Nb, with Hf3Ga3 at 1.36 Å beneath it as cut"]}, "method": {"name": "r²SCAN on a slab", "program": "dft", "known_error": "In our r²SCAN tests, work functions were 0.2 eV too low on average and up to 0.7 (37 faces of 16 crystals), and five elements' mean surface energies within 21% of measurement; compounds' are untested."}, "notes": ["The surface stress is rough: in our test on one face of a metal, it went from 0.8 to 1.9 N/m with the mesh and the thickness.", "The cut breaks 11.1 Hf–Ga (2.96 Å), 11.1 Hf–Hf (3.35 Å), 11.1 Hf–Nb (3.32 Å), 11.1 Nb–Ga (2.78 Å), 5.6 Ga–Ga (3.18 Å) and 3.7 Nb–Nb (2.72 Å) bonds per nm², for the two new faces together.", "The slab's two sides differ, so its energy and stress are their means, and any pair of numbers is in the order of the terminations.", "The slab is bare and stoichiometric. A learned potential (PET-OMat) chose its cut and starting positions, from which r²SCAN relaxed it, with its middle held. A reconstruction may have been missed, and no other thickness was tried.", "The values leave out spin–orbit coupling."], "structure": {"cell": {"a": 7.9, "c": 5.437}, "sites": [["Hf", "6g", 0.2472, 0, 0.25], ["Nb", "4d", "1/3", "2/3", 0], ["Ga", "6g", 0.6039, 0, 0.25]], "relaxed_in": "r²SCAN", "starting_structure": "a measured one from the Crystallography Open Database", "slab": {"atoms": 32, "thickness_A": 10.9, "surface_cell": {"a": 7.9, "b": 7.9, "gamma": 120.0}}}, "values": {"mean_surface_energy_J_per_m2": 2.25, "work_function_eV": [4.25, 3.36], "mean_tensile_surface_stress_averaged_over_directions_N_per_m": 0.9, "outer_atoms_move_out_from_slab_middle_A": [{"Hf": -0.16, "Ga": -0.02}, {"Nb": -0.2}]}, "ground_state": {"method": "r²SCAN", "program": "dft", "energy_above_hull_meV_per_atom": 0, "magnetic_order": "none"}, "notes_on_the_results": {"notes": ["Another cut of this face gives 2.28 J/m²."]}, "run_times": {"this_property": ["The learned potential PET-OMat, first guess at the structure, which DFT may not use (16 atoms): 8 s on 4 vCPUs (Intel Xeon).", "The learned potential PET-OMat, screening and relaxations of candidate slabs, 3 runs (at most 112 atoms): from 71 s (1 face) to 3.1 min (11 faces) on 16 vCPUs (AMD EPYC), summing to 6.3 min.", "r²SCAN relaxation in a fixed cell, 2 runs (32 atoms, cell with vacuum, 5 steps): 56 s (25 k-points) and 3.2 min (35 k-points) on 4 vCPUs (Intel Xeon).", "r²SCAN relaxation in a fixed cell, 2 runs (cell with vacuum): 32 s (32 atoms, 25 k-points, 4 steps) and 2.0 min (48 atoms, 20 k-points, 7 steps) on 16 vCPUs (AMD EPYC).", "r²SCAN relaxation in a fixed cell (48 atoms, 20 k-points, cell with vacuum, 6 steps): 8 s on one H100 GPU.", "r²SCAN single point, 5 runs: from 20 s (16 atoms, 588 k-points) to 4.1 min (16 atoms, 700 k-points) on 4 vCPUs, summing to 11 min.", "r²SCAN single point (32 atoms, 49 k-points, cell with vacuum): 27 s on 16 vCPUs (AMD EPYC).", "r²SCAN single point, 2 runs (48 atoms, 42 k-points, cell with vacuum): 6 to 7 s each on one H100 GPU.", "Together these used 3.5 vCPU-hours and 21 s of an H100.", "These runs were for 5 cuts of its faces together."]}}